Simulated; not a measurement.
{"formula": "SrYPt2Zn2", "space_group": "P-3m1", "property": "relaxed structure and formation energy", "method": {"name": "r²SCAN", "program": "our DFT code", "known_error": "On alloys and other crystals with few anions or none in our tests, it missed measured formation enthalpies by 0.05 eV per atom and volumes by 1.5% on average. Its competing phases and elements may have used any of our builds. Put on one zero, their energies agreed within 0.13 meV per atom in nine of ten, but about one magnetic run in fifty ended in another state."}, "notes": ["A learned potential took the relaxation's first steps, and DFT finished it. No distortion of lower symmetry was looked for, except any that an order of spins or orbitals brings, so the crystal may be unstable against one.", "The values with spin–orbit coupling rest on a further run, with no atom moved. All the others leave it out. In our tests on six compounds, our DFT code and VASP differed by 0.01 eV per atom on average in the coupling's effect on the formation energy.", "The hull is built from a list of measured and predicted phases of these elements, in the same method. Most of those were relaxed by a learned potential and then loosely by DFT, which in a few left the potential's cell as it was.", "In our tests the cohesive energies of 22 transition metals missed by 0.4 eV per atom on average, and a compound carries its elements' errors in proportion.", "The states at the Fermi level are averaged over about 0.1 eV.", "Our list of phases has no other structure of this formula, so none was compared."], "structure": {"cell": {"a": 4.39, "c": 7.838}, "sites": [["Sr", "1a", 0, 0, 0], ["Y", "1b", 0, 0, 0.5], ["Pt", "2d", "1/3", "2/3", 0.2905], ["Zn", "2d", "1/3", "2/3", 0.7194]], "relaxed_in": "r²SCAN", "before_relaxation": {"source": "a calculated one from the Alexandria database", "space_group": "P-3m1", "cell": {"a": 4.429, "c": 7.876}, "sites": [["Sr", "1a", 0, 0, 0], ["Y", "1b", 0, 0, 0.5], ["Pt", "2d", "1/3", "2/3", 0.2892], ["Zn", "2d", "1/3", "2/3", 0.7194]]}}, "values": {"formation_energy_eV_per_atom": -0.888, "energy_above_hull_meV_per_atom": 21, "cohesive_energy_eV_per_atom": 4.26, "band_gap_eV": 0.0, "states_at_fermi_level_per_eV_per_atom": 0.69, "unenhanced_sommerfeld_coefficient_mJ_per_K2_per_mol_of_atoms": 1.62, "density_g_per_cm3": 8.85, "volume_Å3_per_atom": 21.8, "magnetic_order": "none", "formation_energy_with_spin_orbit_eV_per_atom": -0.867, "band_gap_with_spin_orbit_eV": 0.0, "states_at_fermi_level_with_spin_orbit_per_eV_per_atom": 0.62, "dimensions_of_bonding": 3, "is_polar": false, "nearest_neighbours_Å": {"Pt–Zn": 2.54, "Y–Pt": 3.02, "Sr–Zn": 3.36}, "neighbours": {"Sr": "6 Zn at 3.36 Å and 6 Pt at 3.41 Å", "Y": "6 Pt at 3.02 Å and 6 Zn at 3.06 Å", "Pt": "3 Zn at 2.54 Å, 3 Y at 3.02 Å and 3 Sr at 3.41 Å [1 more Zn at 3.36 Å]", "Zn": "3 Pt at 2.54 Å, 3 Y at 3.06 Å and 3 Sr at 3.36 Å"}, "shortest_distances_of_other_pairs_Å": {"Sr–Y": 3.92}, "lowest_mixture_of_other_formulas": [{"formula": "SrPtZn", "space_group": "P6_3/mmc", "share_of_atoms": 0.5, "formation_energy_eV_per_atom": -0.778, "structure_is_from": "Alexandria"}, {"formula": "YPtZn", "space_group": "Pnma", "share_of_atoms": 0.5, "formation_energy_eV_per_atom": -1.04, "structure_is_by_analogy": true}], "energy_above_that_mixture_meV_per_atom": 21}, "notes_on_the_results": {"notes": ["The formation energy is relative to fcc Sr (ferromagnetic in r²SCAN, unlike the real metal; the moments lower that metal by about 8 meV per Sr atom), hcp Y (ferromagnetic in r²SCAN, unlike the real metal; the moments lower that metal by about 40 meV per Y atom), fcc Pt and hcp Zn.", "No lower state came from starting with parallel spins."]}, "run_times": {"relaxation_and_ground_state": ["The learned potential PET-MAD, first guess at the structure, which DFT may not use (6 atoms): 11 s on 4 vCPUs (Intel Xeon).", "Our DFT code, r²SCAN single point, 5 runs (6 atoms): from 7 s (288 k-points, light settings) to 13 s (847 k-points) on 4 vCPUs (AMD EPYC), summing to 46 s.", "Our DFT code, r²SCAN relaxation (6 atoms, 375 k-points, 5 steps): 16 s on 4 vCPUs (AMD EPYC).", "Our DFT code, r²SCAN single point with band energies (6 atoms, 375 k-points, bands at 202 k-points): 18 s on 4 vCPUs (AMD EPYC).", "Our DFT code, r²SCAN single point with density of states (6 atoms, 196 k-points, 1,568-point k-mesh for the density of states): 11 s on 4 vCPUs (AMD EPYC).", "Our DFT code, r²SCAN+SOC single point with density of states (6 atoms, 196 k-points, 1,568-point k-mesh for the density of states): 21 s on 16 vCPUs (AMD EPYC).", "Together these used 12 vCPU-minutes."]}}